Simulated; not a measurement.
{"formula": "Zn2InGa8", "space_group": "Cm", "property": "plasma frequency and Fermi velocity", "method": {"name": "r²SCAN", "program": "The DFT code and BoltzTraP2 26.3.1", "known_error": "In our tests on 28 metals, its plasma frequencies missed the measured ones by 13% in the median and were mostly too high, most of all in the magnets Fe and FeSn, at 1.7 and 2.6 times the measured."}, "notes": ["BoltzTraP2 interpolated the bands from 2050 irreducible k-points. The sums over the Fermi surface are at 300 K, without spin–orbit coupling. The plasma frequency is Drude's, unscreened. All electrons are taken to have one mean free path λ, which isn't calculated. Correlations that make electrons heavier are left out."], "caution": "The crystal's structure or ground state is in some doubt; see the notes after the results.", "values": {"plasma_frequency_eV": 5.58, "rms_fermi_velocity_1e5_m_per_s": 8.66, "resistivity_times_mean_free_path_1e-16_ohm_m2": 14.8, "lowest_plasma_frequency_eV": 4.98, "highest_plasma_frequency_eV": 6.12, "resistivity_times_mean_free_path_along_best_axis_1e-16_ohm_m2": 13.0, "resistivity_times_mean_free_path_along_worst_axis_1e-16_ohm_m2": 18.2}, "structure": {"cell": {"a": 6.203, "b": 11.548, "c": 6.552, "beta": 117.56}, "sites": [["Zn", "4b", 0, 0.1132, 0], ["In", "2a", 0.318, 0, 0.5258], ["Ga", "2a", 0.8047, 0, 0.2225], ["Ga", "2a", 0.7984, 0, 0.6084], ["Ga", "4b", 0.2768, 0.2641, 0.6204], ["Ga", "4b", 0.3422, 0.259, 0.2548], ["Ga", "4b", 0.3989, 0.1213, 0.9592]], "relaxed_in": "r²SCAN", "starting_structure": "a calculated one from the Alexandria database"}, "ground_state": {"method": "r²SCAN", "program": "dft", "energy_above_hull_meV_per_atom": 64, "magnetic_order": "none"}, "notes_on_the_results": {"notes": ["The plasma frequency is 6.12 eV normal to the bc plane, 5.59 along b and 4.98 along c, with a root mean square of 5.58. On their own k-mesh, these sums have 0.30 states per eV and atom at the Fermi level.", "The resistivity times λ is 13.0 × 10⁻¹⁶ Ω m² at 5° from the normal to the bc plane, 14.2 along b and 18.2 at 5° from c, with a harmonic mean of 14.8.", "The remaining notes are on the crystal's structure and ground state.", "The crystal's relaxation moved far from the starting structure."]}, "run_times": {"this_property": ["r²SCAN single point with band energies, 7 runs (11 atoms, 240 k-points): from 17 s (bands at 109 k-points) to 1.8 min (bands at 2,050 k-points) on 16 vCPUs (AMD EPYC), summing to 5.1 min.", "BoltzTraP2, band interpolation and Boltzmann transport, 4 runs (11 atoms, 6 bands): from 8 s (109 irreducible k-points) to 27 s (2,050 irreducible k-points) on 4 vCPUs (AMD EPYC), summing to 62 s.", "Together these used 86 vCPU-minutes."]}}